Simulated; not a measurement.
{"step": "Mo(NH3)F6* → Mo(NH3)F5* + F*", "face": "β-Mo₂N(001)", "about": "Part of a network of reactions for the thermal atomic layer deposition of Mo2N on itself. The slab was cut from the crystal at rev-vdW-DF2's lattice (a = 4.244, c = 7.987 Å), and is 10.3 Å thick, with its lowest 67% of atoms held and Mo and N outermost. In rev-vdW-DF2 it had the lowest surface energy of 12 endings with the film's own formula, of 8 low-index faces that aren't polar, each in its smallest cell. In rev-vdW-DF2's tests of this slab with Cl, CO and an adatom, a finer k-mesh than the energies' moved an energy of adsorption by up to 0.03 eV (1.3%), a wider cell (where the site was the same) by 0.01 eV (0.4%), and more held layers by 0.01 eV (0.6%), where the percentages are of those energies' mean size. In rev-vdW-DF2 3.5% of the bulk crystal's phonon modes are imaginary, down to 125i cm⁻¹, so it may distort, though this slab didn't. By that functional's static energies this ending would take up more N wherever the film is stable, so a lone fragment here binds to a face that would probably be partly covered. Vibrations are taken on a rigid slab, so by the reduced mass the stretch of a bond to one of its N, other than H's, can be a quarter or more too low. The film is taken to be this form of the crystal, though it may grow in another, or be amorphous.", "method": "Plane-wave PAW DFT in our DFT code. rev-vdW-DF2 made the structures and vibrations, from starts that learned potentials proposed, and r²SCAN+rVV10, optB88-vdW and RPBE are single points on those structures. optB88-vdW is close kin to rev-vdW-DF2, so their agreement shows little, and RPBE has no dispersion, so it binds large fragments too weakly. A star marks what is adsorbed. Each fragment is alone in its cell on a clean face, where a film that grows is crowded and rough. Energies are electronic, with no zero-point energy unless they say so. The slab is Mo72N36, with its lowest 72 atoms held, in a cell of 1.08 nm² by 27.5 Å, with a dipole correction. Its k-mesh is 2×2 shifted for structures and 3×3 shifted for energies, which are extrapolated from a Gaussian smearing of 0.2 eV. Each energy had a search for lower electronic states. rev-vdW-DF2's also tested for a magnet, and the other methods have spin only where it found one. Wavenumbers are with the slab held still, so by the reduced mass the stretch of a bond to one of its atoms is too low, by up to about half where that atom is much the lighter. Reactants and products are each at their lowest found, and apart, from runs that aren't among those timed here. Atoms count as bonded within 1.22 times the sum of their covalent radii plus 0.1 Å, and hollows of different stacking aren't told apart.", "search": "The learned potential PET-MAD began 18 scans and 40 guesses with the bonds half made, and refined the lowest, which it also tried at 24 other places. Another learned potential climbed from 32 copies of the lowest tops. DFT tried 4 of the lowest paths, and a lower one may exist. Moves between sites and conformers are taken to be faster than the step. One calculator jumped between all these structures, which is the likely cause of any warning on its trajectory's energy.", "known_errors": ["Against 15 barriers of small molecules on Ru, Rh, Ir and NiAl, derived from measurements (three are those of functionals that match molecular beams, one of them RPBE), the mean absolute error was 0.41 eV (46% of the mean size) in rev-vdW-DF2, 0.50 (55%) in r²SCAN+rVV10, 0.35 (39%) in optB88-vdW and 0.16 (18%) in RPBE. On average rev-vdW-DF2 put the 7 from the gas 0.56 eV (77%) too low, the 5 splittings on the surface 0.29 eV (31%) too low and the 3 recombinations 0.28 eV (22%) too high. In rev-vdW-DF2, 29 differences between them of over 0.2 eV (0.87 on average) were 58% off, and 86% had the right sign. So rev-vdW-DF2 missed our pass mark (0.2 eV and 25%, with differences under 50% off and 85% right in sign). RPBE met it. Trends between faces are barely tested. No measured case had a halogen, a precursor or a large ligand, or was on Mo or a silicide.", "In all 26 whole reactions that were checked against tabulated enthalpies (of metal halides, carbonyls and RuO₄), all four methods put the way from the gaseous precursor to the film too far uphill, by a mean 1.6 to 1.9 eV a molecule (47% to 57% of the mean size). Their spread doesn't show this error, and how it's shared among the steps is unknown.", "A random 162 steps were searched again on PET-MAD alone, about three times as hard and from another seed. In rev-vdW-DF2 its top was over 0.1 eV lower (about 14% of a typical barrier) in 24, and that much higher in 11. Only 10 of the lower ones were converged saddles that lead to the products, and those were at most 0.5 eV lower.", "As a test of the program alone, VASP made r²SCAN+rVV10 single points on the same structures for 1099 steps of smaller fragments without spin. Its barriers differed from our DFT code's by a mean 0.004 eV (0.6% of their mean size), and by at most 0.03."], "outcome": "The top is a saddle that was converged on DFT's forces, with a negative curvature along its mode. DFT relaxations from its two sides gave the structures before and after it. Those could stop at 0.05 eV/Å, so either may be a shelf and no true minimum.", "top_above_the_reactants_eV": {"rev-vdW-DF2": 0.18, "r²SCAN+rVV10": 0.21, "optB88-vdW": 0.17, "RPBE": 0.08, "range": "0.13 eV, 81% of their mean size (0.04 eV without RPBE)"}, "reaction_energy_eV": {"rev-vdW-DF2": -0.83, "r²SCAN+rVV10": -0.37, "optB88-vdW": -0.7, "RPBE": -0.31, "range": "0.52 eV, 94% of their mean size (0.46 eV without RPBE)", "signs": "agree"}, "rates": {"about": "By transition-state theory, at kT/h over the highest in free energy of the top and the two sides, with no tunnelling, diffusion or count of equivalent paths. Where two fragments meet, a constant is per site, and is to be multiplied by both coverages. The adsorbate's atoms vibrate harmonically on a rigid slab, with imaginary modes and those under 50 cm⁻¹ raised to that, which understates the entropy of what is loosely bound.", "°C": [200, 300, 400], "forward": {"rev-vdW-DF2_zero_point_change_to_the_top_eV": -0.02, "rev-vdW-DF2_prefactor_over_the_top_at_300_°C_per_s": "1.6e+13", "log10_rate_constant_per_s": {"rev-vdW-DF2": [11.5, 11.8, 12.1], "r²SCAN+rVV10": [11.2, 11.6, 11.9], "optB88-vdW": [11.6, 11.9, 12.2], "RPBE": [12.6, 12.7, 12.8], "range": [1.4, 1.1, 0.9], "range_without_RPBE": [0.4, 0.3, 0.3]}}, "backward": {"rev-vdW-DF2_zero_point_change_to_the_top_eV": -0.06, "rev-vdW-DF2_prefactor_over_the_top_at_300_°C_per_s": "1.6e+14", "log10_rate_constant_per_s": {"rev-vdW-DF2": [4.0, 5.8, 7.2], "r²SCAN+rVV10": [8.5, 9.6, 10.4], "optB88-vdW": [5.5, 7.1, 8.2], "RPBE": [10.6, 11.3, 11.8], "range": [6.6, 5.5, 4.6], "range_without_RPBE": [4.5, 3.8, 3.2]}}}, "in_rev-vdW-DF2": {"apart": {"Mo(NH3)F6*": "F to 1 Mo (×4)", "Mo(NH3)F5*": "Mo to 4 Mo; F to 1 Mo (×4)", "F*": "F to 1 Mo"}, "along_the_path": {"before": {"eV_against_the_top_on_the_structures_mesh": -0.14, "parting_Mo1–F6_Å": 2.12, "bonded": "F to 1 Mo (×4)"}, "top": {"eV_against_the_top_on_the_structures_mesh": 0.0, "parting_Mo1–F6_Å": 2.62, "bonded": "F to 1 Mo (×4)"}, "after": {"eV_against_the_top_on_the_structures_mesh": -0.23, "parting_Mo1–F6_Å": 3.53, "bonded": "F to 1 Mo (×4)"}}, "at_the_top": {"bonds_to_the_slab_Å": {"F2–Mo(s)": [2.07], "F3–Mo(s)": [2.1], "F4–Mo(s)": [2.07], "F6–Mo(s)": [2.01]}, "own_bonds_Å": {"Mo1–F2": 2.11, "Mo1–F3": 2.08, "Mo1–F4": 2.12, "Mo1–F5": 1.89, "Mo1–F7": 1.89, "Mo1–N8": 2.19}, "bader_charge_e": -1.58, "bader_charges_e": {"Mo1": 2.28, "F2": -0.71, "F3": -0.7, "F4": -0.71, "F5": -0.61, "F6": -0.71, "F7": -0.61, "N8": -1.01}, "work_function_eV": {"clean": 4.15, "with_it": 4.3}, "d_band_centre_of_the_bonded_atoms_when_clean_eV": -0.3, "moment_of_the_cell_μB": 2.24, "largest_move_of_a_slab_atom_Å": 0.09, "wavenumbers_cm-1": "107i 43i 51 61 75 107 129 142 155 176 187 211 214 247 255 267 300 311 395 407 411 420 435 579 611 671 702 1209 1581 1594 3349 3457 3462", "structure_Å": "Mo1 0.00 0.00 2.89; F2 -0.96 1.55 1.82; F3 -1.23 -1.24 1.77; F4 1.55 -0.97 1.82; F5 -1.41 0.45 4.08; F6 1.65 1.65 1.69; F7 0.45 -1.40 4.08; N8 1.22 1.24 4.22; H9 2.21 1.13 4.02; H10 1.00 2.24 4.09; H11 1.03 0.99 5.19; Mo(s) -1.22 1.76 -0.22; Mo(s) -1.25 -1.25 -0.33; Mo(s) 1.77 -1.22 -0.22; Mo(s) 1.78 1.78 -0.31"}}, "doubts": ["Some of these results are doubtful; see the notes after them."], "notes_on_the_results": {"doubts": ["Mo(NH3)F6* has a moment in r²SCAN+rVV10 that differs from rev-vdW-DF2's by over 2 μB, so that energy may include the slab's own magnetism.", "The top has a moment in r²SCAN+rVV10 that differs from rev-vdW-DF2's by over 2 μB, so that energy may include the slab's own magnetism.", "The top had the program's warning on its electronic state: density in vacuum."]}, "run_times": ["a search for a fragment's poses with the learned potential PET-MAD (119 atoms): 1,955 s on 16 vCPUs (Intel Xeon).", "a search for a step's saddles with the learned potential PET-MAD (119 atoms): 2,003 s on 16 vCPUs (Intel Xeon).", "rev-vdW-DF2 search for a saddle and its ends in our DFT code, with the learned potential PET-MAD choosing the steps, 2 runs (119 atoms): 1,712 to 11,038 s each on 16 vCPUs (AMD EPYC, Intel Xeon).", "rev-vdW-DF2 relaxation of a slab in our DFT code (108 atoms): 56 s on 16 vCPUs (AMD EPYC).", "rev-vdW-DF2 single point on a slab in our DFT code, with a search for lower electronic states, 2 runs (108 atoms): 31 to 1,487 s each on 16 vCPUs (AMD EPYC, Intel Xeon).", "r²SCAN+rVV10 single point on a slab in our DFT code, with a search for lower electronic states (108 atoms): 227 s on 16 vCPUs (AMD EPYC).", "optB88-vdW single point on a slab in our DFT code, with a search for lower electronic states (108 atoms): 95 s on 16 vCPUs (Intel Xeon).", "RPBE single point on a slab in our DFT code, with a search for lower electronic states (108 atoms): 122 s on 16 vCPUs (Intel Xeon).", "searches for saddles and their ends with a learned potential, and not DFT (119 atoms): 26 s on one shared H100.", "rev-vdW-DF2 single point on a slab in our DFT code, with a search for lower electronic states (119 atoms): 317 s on 32 vCPUs (AMD EPYC).", "r²SCAN+rVV10 single point on a slab in our DFT code, with a search for lower electronic states (119 atoms): 681 s on 32 vCPUs (AMD EPYC).", "optB88-vdW single point on a slab in our DFT code, with a search for lower electronic states (119 atoms): 857 s on 32 vCPUs (Intel Xeon).", "RPBE single point on a slab in our DFT code, with a search for lower electronic states (119 atoms): 705 s on 32 vCPUs (Intel Xeon).", "rev-vdW-DF2 force constants of an adsorbate by finite differences in our DFT code, 2 runs (119 atoms): 1,945 to 4,663 s each on 16 vCPUs (AMD EPYC, Intel Xeon)."]}